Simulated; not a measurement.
{"formula": "AgMgPuCl6", "space_group": "P-31c", "property": "magnetic ground state among collinear orders", "method": {"name": "r²SCAN+U (U = 1 eV on Pu)", "program": "dft", "known_error": "Our tests don't give its error for the magnetic order of a compound of Np or Pu, and it can choose the wrong order, or give one to a crystal that really has none."}, "notes": ["The moments are spins alone, and a site's is that within a sphere whose radius is about 0.4 of its atom's shortest bond.", "The values with spin–orbit coupling rest on a further run, with no atom moved and the spins started along c. All the others leave it out. A small change in an actinide's spin doesn't show that the coupling matters little.", "The moments on plutonium are the spins alone, without the orbital moment, which opposes the spin and is usually as large or larger. The real moments on plutonium, and their order, may be quite different, or they may vanish. With five 5f electrons plutonium's real moment is about 1 μB at most, and with six it is zero, so a larger spin here doesn't mean a larger real moment.", "This is the lowest state found from ten collinear starts."], "caution": "Some of these results are doubtful; see the notes after them.", "structure": {"cell": {"a": 6.72, "c": 11.866}, "sites": [["Ag", "2b", 0, 0, 0], ["Mg", "2c", "1/3", "2/3", 0.25], ["Pu", "2d", "2/3", "1/3", 0.25], ["Cl", "12i", 0.0256, 0.3598, 0.1289]], "relaxed_in": "r²SCAN+U (U = 1 eV on Pu)", "starting_structure": "a calculated one from the Alexandria database"}, "values": {"magnetic_order": "ferromagnetic", "kind_of_order_is_decided_in_this_method": false, "net_moment_μB_per_formula_unit": 5.0, "magnetisation_T": 0.25, "site_moments_μB": {"Pu": 4.72}, "with_spin_orbit": {"sizes_of_spin_moments_μB": {"Pu": 4.56}, "net_spin_moment_μB_per_formula_unit": 4.86}, "without_it_on_the_same_k_points": {"sizes_of_spin_moments_μB": {"Pu": 4.72}, "net_spin_moment_μB_per_formula_unit": 5.0}}, "ground_state": {"method": "r²SCAN+U", "program": "dft", "energy_above_hull_meV_per_atom": 40}, "notes_on_the_results": {"notes": ["The lowest orders that were compared lie within 1 meV per magnetic atom of each other, so in this method the crystal would order only below about 10 K, if at all, unless other pairs of spins couple more strongly.", "The magnetic order is undecided, since the lowest states are too close to rank with confidence. One of them has opposed spins and no net moment, and the values are for another.", "An order of the f orbitals strains the crystal by up to 0.5%, which is averaged out in the structure that is given.", "The electrons with a U may settle in several states, and this is the lowest that a search found in this cell. The orbitals with a U have less symmetry than the starting structure, and the atoms were free to follow. A run that starts from free atoms' orbitals, with high parallel spins, ends instead in a metal. That lies 54 meV per atom above the lowest state that a search of the orbitals finds, with both on a starting guess that a learned potential had relaxed and DFT hadn't."]}}